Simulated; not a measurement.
{"formula": "C8H11Cl2CuN2", "space_group": "P-1", "property": "orbital make-up of the electronic states", "method": {"name": "r²SCAN+rVV10, with Löwdin's projections of the states", "program": "our DFT code", "known_error": "In our tests on 61 crystals, our DFT code and VASP agreed within 0.05 eV on a centre and 1 point on a share nine times in ten, but another choice of orbitals often changes a share by 10 to 60% of itself, and typically moves a centre by 0.1 eV, or by 0.3 for an early metal's d and 0.7 for a metal's p."}, "notes": ["Our DFT code projects the states on free atoms' orbitals, made orthogonal by Löwdin's method, and our own script averages over energy, so counts and shares are approximate.", "A shell's centre is the mean energy of the middle 80% of its filled states, over all its element's atoms, and its marks are the means around their 10% and 90% points. Its count includes its share of the bonds, so a formally empty shell has one too.", "Energies are from the valence-band top, and states are counted down to −12 eV. A shell may have gaps between its marks, so its centre is a mean and needn't be a level. Weight in a distant band can pull a mark far out, and the centre too.", "The shares of the highest filled and the lowest empty state are means over any states that are degenerate with them. Those within 0.3 eV can differ, since a flatter band nearby can outweigh that state.", "The rest of the states lies in shells that aren't named, such as most elements' outer s, or in no orbital, as between the atoms. Most metals' empty p shells aren't projected on, so their neighbours' counts and shares take in part of that weight.", "The remaining notes are on the crystal's structure and ground state.", "r²SCAN binds monovalent Cu in halides too weakly against divalent Cu and the metal, by 0.3 to 0.5 eV for each Cu atom in our tests against measurement. So it makes the real CuCl, CuBr and CuI unstable, and halides with less Cu too stable.", "r²SCAN+rVV10 puts Cu's and Ag's filled d levels too high, so such a compound's gap is typically 0.6 to 1.1 eV too narrow, and can close."], "caution": "Some of these results are doubtful; see the notes after them.", "structure": {"cell": {"a": 6.634, "b": 8.425, "c": 9.322, "alpha": 78.57, "beta": 75, "gamma": 72.96}, "sites": [["N", "2i", 0.021, 0.205, 0.2477], ["N", "2i", 0.237, 0.0376, 0.0629], ["H", "2i", 0.0153, 0.8216, 0.2044], ["H", "2i", 0.0054, 0.4592, 0.1892], ["H", "2i", 0.1156, 0.5531, 0.3792], ["H", "2i", 0.1743, 0.6496, 0.5908], ["H", "2i", 0.2049, 0.3324, 0.0674], ["H", "2i", 0.2702, 0.1381, 0.5674], ["H", "2i", 0.2869, 0.1327, 0.9907], ["H", "2i", 0.2705, 0.9267, 0.0226], ["H", "2i", 0.3397, 0.4174, 0.4662], ["H", "2i", 0.3697, 0.8644, 0.4564], ["H", "2i", 0.4063, 0.2106, 0.2907], ["Cu", "2i", 0.4762, 0.4915, 0.1888], ["C", "2i", 0.0289, 0.065, 0.7443], ["C", "2i", 0.0798, 0.0605, 0.1852], ["C", "2i", 0.1305, 0.3416, 0.185], ["C", "2i", 0.1394, 0.7704, 0.628], ["C", "2i", 0.1887, 0.0402, 0.6182], ["C", "2i", 0.2465, 0.8894, 0.557], ["C", "2i", 0.2561, 0.4465, 0.3744], ["C", "2i", 0.2899, 0.3314, 0.2777], ["Cl", "2i", 0.2771, 0.6668, 0.9858], ["Cl", "2i", 0.3755, 0.3188, 0.7681]], "relaxed_in": "r²SCAN+rVV10", "starting_structure": "a measured one from the Crystallography Open Database"}, "values": {"filled_shells": {"N 2p": {"electrons_per_atom": 3.3, "centre_eV": -6.4, "lower_mark_eV": -9.9, "upper_mark_eV": -1.7}, "H 1s": {"electrons_per_atom": 0.6, "centre_eV": -6.86, "lower_mark_eV": -10.3, "upper_mark_eV": -4.3}, "Cu 3d": {"electrons_per_atom": 9.6, "centre_eV": -1.2, "lower_mark_eV": -3.1, "upper_mark_eV": -0.3}, "C 2p": {"electrons_per_atom": 2.8, "centre_eV": -5.86, "lower_mark_eV": -9.6, "upper_mark_eV": -2.3}, "Cl 3p": {"electrons_per_atom": 5.7, "centre_eV": -2.44, "lower_mark_eV": -3.8, "upper_mark_eV": -0.6}}, "shares_within_0.3_eV_of_the_valence_band_top_percent": {"Cu 3d": 62, "Cl 3p": 27, "C 2p": 8, "the rest": 2}, "shares_within_0.3_eV_of_the_conduction_band_bottom_percent": {"C 2p": 73, "N 2p": 19, "H 1s": 1, "Cu 3d": 1, "Cl 3p": 1, "the rest": 5}, "shares_of_the_highest_filled_state_percent": {"Cu 3d": 60, "Cl 3p": 27, "C 2p": 10, "N 2p": 1, "the rest": 2}, "shares_of_the_lowest_empty_state_percent": {"C 2p": 72, "N 2p": 20, "Cu 3d": 1, "H 1s": 1, "Cl 3p": 1, "the rest": 6}}, "ground_state": {"method": "r²SCAN+rVV10", "program": "our DFT code", "energy_above_hull_meV_per_atom": 203, "magnetic_order": "none"}, "notes_on_the_results": {"notes": ["What a shell has below the lowest energy that is counted, as in the 2s bands of N, O and F, is left out, so its count can be short. That limit may run through a band here, so the marks and centres of H 1s may depend on it.", "The remaining notes are on the crystal's structure and ground state.", "Its volume ends 5% smaller than in the measured structure from which it began. The calculation leaves out thermal and zero-point expansion."]}, "run_times": {"this_property": ["Our DFT code, r²SCAN+rVV10 single point with density of states (48 atoms, 48 k-points, 441-point k-mesh for the density of states): 93 s on 16 vCPUs (AMD EPYC)."]}}